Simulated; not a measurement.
{"formula": "Y6Ge2SiSe3", "space_group": "C2/m", "property": "orbital make-up of the electronic states", "method": {"name": "r²SCAN+rVV10, with Löwdin's projections of the states", "program": "our DFT code", "known_error": "In our tests on 61 crystals, our DFT code and VASP agreed within 0.05 eV on a centre and 1 point on a share nine times in ten, but another choice of orbitals often changes a share by 10 to 60% of itself, and typically moves a centre by 0.1 eV, or by 0.3 for an early metal's d and 0.7 for a metal's p."}, "notes": ["Our DFT code projects the states on free atoms' orbitals, made orthogonal by Löwdin's method, and our own script averages over energy, so counts and shares are approximate.", "A shell's centre is the mean energy of the middle 80% of its filled states, over all its element's atoms, and its marks are the means around their 10% and 90% points. Its count includes its share of the bonds, so a formally empty shell has one too.", "Energies are from the Fermi level, and states are counted down to −17 eV. A shell may have gaps between its marks, so its centre is a mean and needn't be a level. Weight in a distant band can pull a mark far out, and the centre too.", "Densities of states are of both spins, and are converged to about 5%, except beside narrow peaks and in dips. Those at the Fermi level are averaged over about 0.1 eV, so beside a steep edge they take in its tail.", "The rest of the states lies in shells that aren't named, such as most elements' outer s, or in no orbital, as between the atoms. Most metals' empty p shells aren't projected on, so their neighbours' counts and shares take in part of that weight.", "The d shell of Y is wide enough to take in part of the neighbours' states, so its weight in the filled states and at the Fermi level can be too high.", "These states are calculated without spin–orbit coupling, which would split Se 4p."], "structure": {"cell": {"a": 18.01, "b": 4.105, "c": 8.272, "beta": 103.84}, "sites": [["Y", "4i", 0.1632, 0, 0.0903], ["Y", "4i", 0.1697, 0, 0.5757], ["Y", "4i", 0.4971, 0, 0.7583], ["Ge", "4i", 0.3334, 0, 0.6669], ["Si", "2a", 0, 0, 0], ["Se", "2c", 0, 0, 0.5], ["Se", "4i", 0.3332, 0, 0.1667]], "relaxed_in": "r²SCAN+rVV10", "starting_structure": "a calculated one from the Alexandria database"}, "values": {"filled_shells": {"Y 4d": {"electrons_per_atom": 2.0, "centre_eV": null, "lower_mark_eV": null, "upper_mark_eV": -0.6}, "Ge 4s": {"electrons_per_atom": 1.4, "centre_eV": -7.84, "lower_mark_eV": -8.3, "upper_mark_eV": -6.7}, "Ge 4p": {"electrons_per_atom": 3.3, "centre_eV": -1.36, "lower_mark_eV": -2.7, "upper_mark_eV": -0.5}, "Si 3p": {"electrons_per_atom": 3.3, "centre_eV": -1.36, "lower_mark_eV": -2.7, "upper_mark_eV": -0.5}, "Se 4p": {"electrons_per_atom": 4.7, "centre_eV": -4.04, "lower_mark_eV": -4.9, "upper_mark_eV": -2.9}}, "states_at_the_fermi_level_per_eV_per_atom": 0.14, "mean_states_per_eV_per_atom_in_ranges_from_the_fermi_level": {"−1.5 to 0 eV": 0.67, "−0.3 to 0 eV": 0.18, "0 to 0.3 eV": 0.12, "0 to 1.5 eV": 0.24}, "shares_at_the_fermi_level_percent": {"Y 4d": 57, "Ge 4p": 23, "Si 3p": 11, "Se 4p": 7, "the rest": 2}, "states_at_the_fermi_level_per_eV_per_atom_of_its_element": {"Y 4d": 0.16, "Ge 4s": 0.0, "Ge 4p": 0.2, "Si 3p": 0.19, "Se 4p": 0.043}}, "ground_state": {"method": "r²SCAN+rVV10", "program": "our DFT code", "energy_above_hull_meV_per_atom": 24, "magnetic_order": "none"}, "notes_on_the_results": {"notes": ["Part of Y 4d lies far down, among the s bands, which pull its lower mark down to −8.0 eV, and can pull its centre too, which comes out at −2.58 eV, so neither is given as a value.", "Within 1.5 eV of the Fermi level the density of states, per eV and atom and averaged over about 0.1 eV, is highest (1.03) at −1.35 eV. It stays above half of that from −1.78 to −0.38 eV, which reaches beyond those 1.5 eV. Within 1.5 eV of the Fermi level it is lowest (0.12) at +0.15 eV."]}, "run_times": {"this_property": ["Our DFT code, r²SCAN+rVV10 single point with density of states (12 atoms, 405 k-points, 2,312-point k-mesh for the density of states): 93 s on 16 vCPUs (AMD EPYC)."]}}